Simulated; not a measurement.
{"formula": "BiIn3Te2", "space_group": "I4/mmm", "property": "optical response and colour of a metal", "method": {"name": "r²SCAN+rVV10", "program": "dft", "known_error": "In our tests on 21 metals, its reflectance near 633 nm missed the measured one by 4 percentage points in the median, but by 19 to 28 in copper, TiN and AuAl₂, and in an earlier test by 38 in VN."}, "notes": ["The spectrum is that of independent particles, without local fields or spin–orbit coupling. The free electrons' damping isn't calculated, but taken as 0.1 eV. The transitions between bands are smeared by 0.1 eV, and their lifetimes, which would smooth peaks and dips, are left out.", "A reflectance is a flat surface's at normal incidence, and the colour is that of its mirror reflection in daylight. They and ε are means over polarisations. The film is free-standing and has that mean ε, and the sunlight is AM1.5G. The sphere is far smaller than the wavelength, and a value for a range is a mean over photon energy. The dip is the lowest clear local minimum from 390 to 750 nm, and its place is only rough.", "The lowest plasmon is taken as the first energy at which ε₁ rises through zero with an ε₂ under 2, or under 5 if that zero is sharp. The strongest peak of energy loss can lie far higher. Over 8 eV ε₁ often grazes zero, so the plasmon can be many eV wide, and another zero could have counted. Its energy hasn't been tested against measurement."], "structure": {"cell": {"a": 4.398, "c": 18.487}, "sites": [["Bi", "2a", 0, 0, 0], ["In", "2b", 0, 0, 0.5], ["In", "4e", 0, 0, 0.1661], ["Te", "4e", 0, 0, 0.3294]], "relaxed_in": "r²SCAN+rVV10", "starting_structure": "a calculated one from the Alexandria database"}, "values": {"unscreened_plasma_energy_of_free_electrons_eV": 5.8, "least_unscreened_plasma_energy_over_polarisations_eV": 4.49, "polarisation_of_plasmon_and_onset": "across c", "lowest_plasmon_eV": 13.75, "interband_onset_eV": null, "reflectance_percent": {"450 nm": 61, "550 nm": 56, "633 nm": 61, "650 nm": 62}, "permittivity_at_633_nm": {"ε1": -5.4, "ε2": 25}, "dip_in_reflectance": {"wavelength_nm": 530, "reflectance_percent": 55}, "interband_ε2": {"0.5 eV": 20, "0.75 eV": 23, "1 eV": 21, "1.25 eV": 16, "1.5 eV": 17, "2 eV": 22, "3 eV": 14, "5 eV": 5.0}, "plasmonic_quality_−ε1/ε2_at_633_nm": 0.22, "colour_CIELAB": {"L*": 80, "a*": 4, "b*": -3, "C*": 5}, "sunlight_absorbed_by_an_opaque_piece_percent": 38, "daylight_through_a_10_nm_film_percent": 21, "width_of_hyperbolic_range_eV": 0.0, "absorption_of_a_small_sphere_in_water_um2_per_um3": {"400 to 700 nm": 14, "700 to 1350 nm": 6.4}, "mean_interband_ε2_from_800_to_2500_nm": 19}, "ground_state": {"method": "r²SCAN+rVV10", "program": "dft", "energy_above_hull_meV_per_atom": 30, "magnetic_order": "none"}, "notes_on_the_results": {"notes": ["The free electrons' plasma energy is 5.80 eV (6.4 across c and 4.5 along c). The plasmon is given for light polarised across c, where the crystal conducts best. That polarisation's ε₁ first rises through zero at 1.43 eV, but with an ε₂ of 17 that is too damped to count as a plasmon. The lowest zero that is sharp, or has little loss, is the plasmon at 13.75 eV.", "Up to 8 eV, the mean ε₂ of the transitions between bands has local peaks of 29 at 0.8 eV, 29 at 1.8 eV and 5.0 at 6.5 eV. For light polarised across c, the ε₂ of the transitions between bands is already over 1 at 0.3 eV, the lowest energy that is looked at, so no onset is given. A clear window, in which it stays under 1 just above the plasmon, is looked for only where the plasmon lies under 5 eV.", "Between 0.5 and 5 eV, a small sphere of it in water absorbs with its most prominent peak at 1.44 eV, where its cross-section for each volume is 8.3 μm² per μm³ and ε is 0.25 + 17i. By 5 eV that cross-section has risen further, to 107. The sphere's plasmon needs ε₁ near −3.5 and a small ε₂.", "From 0.64 eV to 0.83 eV, ε₁ is negative for one polarisation and positive for another, and that is the widest of several such stretches. But to count as hyperbolic it has to be larger in size than ε₂ in both, and no such range is 0.05 eV wide. Within that stretch it comes nearest at 0.72 eV, where ε is −59 + 16i across c and 14 + 56i along c."]}, "run_times": {"this_property": ["r²SCAN+rVV10 single point with independent-particle optics (6 atoms, 400 k-points, 49 empty bands): 15 min on 4 vCPUs (AMD EPYC)."]}}